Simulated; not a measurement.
{"what": "Modifying a surface, as before an etch: added Cl, on bare Ta(110)", "coverage": "4 Cl atoms in the cell, which is 4.3 per nm², or 1/3 for each (1×1) cell of the unreconstructed face", "series": "The coverage changes, through 1, 3, 4, 6, 9, 12 and 18 in the cell.", "method": "Plane-wave PAW DFT in our DFT code, with a smooth cutoff centred on 570 eV, a shifted 3×4 mesh, a dipole correction, and Gaussian smearing of 0.2 eV, extrapolated to zero. Slabs and gases were relaxed in r²SCAN+rVV10. RPBE and rev-vdW-DF2 are single points on the r²SCAN+rVV10 structures and lattice, and of those only rev-vdW-DF2 has dispersion. The cell keeps the untreated lattice, so a modified layer can be strained. Energies have no zero-point, thermal or spin–orbit terms, and none is a barrier. Each slab's energy had a search for lower electronic states, spin-polarised ones included. Each gas is the lowest of a few shapes, in each functional's own lowest spin, which needn't be the measured ground state.", "starting_surface": "Ta₆₀, over 92.0 Å². The slab was cut from the bulk crystal, with 5 atomic layers. The lowest 2 are held at the bulk's places.", "search": "Basin hopping with short anneals, on the learned potentials PET-MAD-XS and PET-MAD-S (1.6), which have no spin, tried 9,411 structures, with the added atoms on the surface, in its bonds and beneath it. The surface's own atoms could move, but none was added or lost. A structure didn't count if a molecule had come off, if two like added atoms had bonded, if one lay among the held atoms, or if it stood over 6 Å above the starting top. DFT calculated 15 of them and relaxed 15, with PET-MAD-S choosing the optimiser's steps. DFT ranked them without spin, apart from the few that had a search for lower states. The lowest in this cell needn't be the real surface's form, nor one that it can reach.", "known_errors": "This kind's check against measurements passed for structures, and missed for energies and levels. In r²SCAN+rVV10, 25 bond lengths of adatoms on metals, Si and Ge were off by a mean 1.3% (0.03 Å), and the commonest site was right in all 30 layers, though for I on Ni(100) the lowest structure was a rebuilt one, and not the measured overlayer. It overbound H, O, Cl and I on metals by a mean 12% of the bond to the free atom (0.41 eV in 14 cases, against a mark of 8%), and by 28% in the four with a halogen. On those 14, rev-vdW-DF2 erred by 12% and RPBE by 5%. They take the lowest calculated coverage, which can be below the measured one. In r²SCAN+rVV10, eight changes of a work function, ionisation energy or electron affinity were off by a mean 38% (0.51 eV, against a mark of 25%), and 11 of 12 measured signs were right. The largest error was 87% (2.6 eV), for O on diamond, where the search found a rebuilt layer that the real surface needn't have. Against nine measured enthalpies of reactions among main-group gases, the bare electronic energies were off by a mean 2% (0.16 eV) in r²SCAN+rVV10, 8% in RPBE, 5% in rev-vdW-DF2 and 2% in HSE06. Against four of tungsten's fluorides, which also lack spin–orbit coupling, r²SCAN+rVV10 overbound by a mean 7% (0.9 eV). Removal energies haven't been checked against measurements, and aren't etch rates. They can jump by several eV between coverages, with how well the hole heals. Of about 1,600 whose remaining atoms another calculation also reached, a fifth were over 10% lower with the rest in its lowest known form. RPBE's removal energies can be far below the others'. In one test each on Si, TiN and HfO₂, relaxing the slabs in RPBE at its own volume raised them by 1, 5 and 19% (up to 0.65 eV), which closed under a fifth of that difference. A second search, twice as hard and from another seed, ended over 0.05 eV a cell above or below the first in 3 of 78 plain overlayers, and in 33 of 76 rebuilt layers. Those 33 differed by a median 3% of the mean reaction energy (0.04 eV), and four by over 10%. On the same structures and one k-point, VASP differed from our DFT code by a mean 0.7% in both 173 reaction energies (0.01 eV) and 100 removal energies (0.03 eV).", "lowest_structure_in_r²SCAN+rVV10": "The added atoms lie on the surface, and break none of its back bonds.", "reaction_energies_eV (negative is downhill)": [{"reaction": "1/2 Cl₂(g) → Cl(surface)", "mean_from_the_starting_surface": {"r²SCAN+rVV10": -3.72, "RPBE": -2.88, "rev-vdW-DF2": -3.35}, "methods_on_its_sign": "they agree", "mean_from_3_to_4_in_the_cell": {"r²SCAN+rVV10": -3.47, "RPBE": -2.62, "rev-vdW-DF2": -3.16}}, {"reaction": "Cl(g) → Cl(surface)", "mean_from_the_starting_surface": {"r²SCAN+rVV10": -5.03, "RPBE": -4.17, "rev-vdW-DF2": -4.77}, "methods_on_its_sign": "they agree"}, {"reaction": "HCl(g) → Cl(surface) + 1/2 H₂(g)", "mean_from_the_starting_surface": {"r²SCAN+rVV10": -2.76, "RPBE": -1.97, "rev-vdW-DF2": -2.49}, "methods_on_its_sign": "they agree"}], "taking_off_an_atom": {"about": "The energy to take one atom of the surface into the gas, alone or with ligands from within 5 Å. PET-MAD-S ranked up to 12 unlike atoms that have enough within that reach, mostly with only their own and the nearest others, and DFT relaxed what the easiest of those left behind. That had no further search, so each value is an upper bound on its reaction's energy in this cell. A lone atom was taken from a modified site. Bonds and moves are net changes, since a like atom can drop into the hole. Only these products were tried.", "from_this_surface": [{"leaves_as": "Ta(g)", "its_unpaired_electrons_in_r²SCAN+rVV10": 3, "energy_eV": {"r²SCAN+rVV10": 9.54, "RPBE": 8.38, "rev-vdW-DF2": 9.35}, "methods_on_the_sign": "they agree", "bonds_cut": {"Ta–Ta": 6, "Ta–Cl": 1}, "atoms_tried": 8, "largest_move_of_the_rest_Å": 0.4}, {"leaves_as": "TaCl₃(g)", "its_unpaired_electrons_in_r²SCAN+rVV10": 2, "energy_eV": {"r²SCAN+rVV10": 9.82, "RPBE": 7.14, "rev-vdW-DF2": 9.12}, "methods_on_the_sign": "they agree", "bonds_cut": {"Ta–Ta": 6, "Ta–Cl": 9}, "its_ligands": "It had 1 of its 3 ligands, and took 2 from other atoms.", "atoms_tried": 9, "largest_move_of_the_rest_Å": 0.18, "with_the_rest_in_its_lowest_known_form": {"about": "Another calculation reached a lower structure of the remaining atoms, by taking Ta off the surface with added Cl (1 in the cell). Getting there from this one may take several hops, which weren't calculated.", "energy_eV": {"r²SCAN+rVV10": 9.47, "RPBE": 6.8, "rev-vdW-DF2": 8.81}, "doubts": ["Some of these results are doubtful; see the notes after them."], "notes_on_the_results": {"doubts": ["It's magnetic in r²SCAN+rVV10 (0.8 μB over all atoms) but hardly or not at all in RPBE, so that may be r²SCAN's known excess of magnetism."]}}}], "from_the_starting_surface": [{"leaves_as": "Ta(g)", "its_unpaired_electrons_in_r²SCAN+rVV10": 3, "energy_eV": {"r²SCAN+rVV10": 9.87, "RPBE": 8.85, "rev-vdW-DF2": 9.7}, "methods_on_the_sign": "they agree", "bonds_cut": {"Ta–Ta": 6}, "atoms_tried": 2, "largest_move_of_the_rest_Å": 0.15}]}, "the_modified_layer": {"about": "All in r²SCAN+rVV10, as means over each group. For the surface's own atoms, two numbers are the values before and after the modification. Bonds are judged by distance. A back bond joins two of the starting surface's atoms, other than H and terminal groups, and counts as broken once it's 25% longer or another atom has gone into it. ICOHP (more negative for a stronger covalent bond, and not a bond energy) and the bond order ICOBI come from our DFT code's own, still provisional projection, and compare only between bonds of the same elements. Bader's charges are left out where their basins are in doubt. Löwdin's depend on the projection, and show only trends.", "added_atoms": [{"atoms": "2 Cl, bonded to 3 Ta", "height_over_those_Å": 1.83, "Bader_charge_e": -0.73, "Löwdin_charge_e": -0.17, "Cl–Ta": {"length_Å": 2.573, "ICOHP_eV": -2.48, "ICOBI": 0.34}}, {"atoms": "1 Cl, bonded to 4 Ta", "height_over_those_Å": 1.77, "Bader_charge_e": -0.72, "Löwdin_charge_e": -0.17, "Cl–Ta": {"length_Å": 2.712, "range_Å": [2.54, 2.89], "ICOHP_eV": -1.88, "ICOBI": 0.25}}, {"atoms": "1 Cl, bonded to 3 Ta", "height_over_those_Å": 1.8, "Bader_charge_e": -0.73, "Löwdin_charge_e": -0.16, "Cl–Ta": {"length_Å": 2.601, "range_Å": [2.51, 2.77], "ICOHP_eV": -2.4, "ICOBI": 0.32}}], "lowest_and_highest_added_atom_over_the_starting_top_Å": [1.81, 1.9], "mean_distance_to_the_nearest_like_added_atom_Å": {"Cl": 3.8}, "the_surface's_atoms": [{"atoms": "9 Ta, bonded to 1 Cl of the added atoms", "rise_Å": 0.02, "Bader_charge_e": [-0.12, 0.11], "change_of_Löwdin_charge_e": 0.07, "back_bonds_an_atom": {"before": 6.0, "kept": 6.0}, "kept_back_bonds": {"to": "Ta", "length_Å": [2.825, 2.832], "ICOHP_eV": [-2.38, -2.3], "ICOBI": [0.576, 0.548]}}, {"atoms": "2 Ta, bonded to 2 Cl of the added atoms", "rise_Å": 0.11, "Bader_charge_e": [-0.12, 0.23], "change_of_Löwdin_charge_e": 0.12, "back_bonds_an_atom": {"before": 6.0, "kept": 6.0}, "kept_back_bonds": {"to": "Ta", "length_Å": [2.825, 2.866], "ICOHP_eV": [-2.38, -2.14], "ICOBI": [0.576, 0.523]}}], "broken_back_bonds_in_the_cell": 0}, "levels_eV": {"work_function_before_and_after": {"r²SCAN+rVV10": [4.94, 4.32], "RPBE": [4.63, 4.09], "rev-vdW-DF2": [4.93, 4.42]}, "its_change": {"r²SCAN+rVV10": -0.62, "RPBE": -0.54, "rev-vdW-DF2": -0.52}}, "other_structures": {"others_that_r²SCAN+rVV10_relaxed_to_within_0.01_to_0.2_eV_a_cell": 7, "some_with_other_sites_or_bonds (which needn't be the next lowest)": [{"r²SCAN+rVV10_energy_above_this_one_eV_a_cell": 0.03, "added_atoms": "4 Cl bonded to 3 Ta. Broken bonds of the surface's own: 0."}]}, "structure": {"about": "Relaxed in r²SCAN+rVV10, in Cartesian Å, and without its 36 deepest atoms.", "cell": [[10.924, 0.0, 0.0], [-3.972, 8.427, 0.0], [0.0, 0.0, 29.0]], "added": ["Cl 5.64 3.36 13.10", "Cl -3.64 7.87 13.09", "Cl 0.87 5.86 13.03", "Cl 8.44 1.40 13.01"], "others": ["Ta 7.51 3.53 11.31", "Ta 5.40 7.69 11.31", "Ta 4.38 2.08 11.29", "Ta 1.58 0.74 11.28", "Ta 2.57 6.36 11.24", "Ta -0.59 4.88 11.23", "Ta 0.01 7.76 11.20", "Ta 4.97 4.97 11.20", "Ta -0.91 2.19 11.19", "Ta 7.93 6.26 11.19", "Ta 6.87 0.62 11.18", "Ta 1.98 3.49 11.18", "Ta 10.92 0.00 9.04", "Ta 5.96 2.81 9.04", "Ta 8.44 1.40 9.00", "Ta 0.99 5.62 8.98", "Ta -1.49 7.02 8.98", "Ta 3.48 4.22 8.97", "Ta 6.46 5.62 8.96", "Ta 3.98 7.03 8.94", "Ta 8.92 4.20 8.94", "Ta 2.98 1.41 8.94", "Ta 0.52 2.82 8.93", "Ta 1.46 8.42 8.93"]}, "run_times": ["r²SCAN+rVV10 relaxation of the starting surface in our DFT code, with other functionals' single points (60 atoms): 2,063 s on 32 vCPUs (Intel Xeon).", "r²SCAN+rVV10 relaxations of a gas in our DFT code, with other functionals' single points, 6 runs (1 to 4 atoms): 29 to 1,002 s each on 8 vCPUs (AMD EPYC, AMD EPYC 9755).", "relaxations with the treatment undone, on the learned potential PET-MAD-S (1.6): 13 s on 32 vCPUs (AMD EPYC 9755).", "r²SCAN+rVV10 relaxations of the surfaces that products leave behind, in our DFT code, with other functionals' single points, 2 runs (59 to 63 atoms): 3,716 to 4,688 s each on 32 vCPUs (AMD EPYC, Intel Xeon).", "basin hopping on the learned potentials PET-MAD-XS and PET-MAD-S (1.6), 2 runs (64 atoms): 570 to 668 s each on 16 vCPUs (AMD EPYC).", "r²SCAN+rVV10 relaxations of a coverage's candidates in our DFT code, with other functionals' single points (64 atoms): 10,330 s on 32 vCPUs (Intel Xeon)."]}